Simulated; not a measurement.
{"formula": "InGa3As4", "space_group": "P-43m", "property": "point defect", "of": {"defect": "As vacancy"}, "method": {"name": "HSE06 supercell at one k-point, with the atoms held where r²SCAN+rVV10 left them after a search in PBEsol, and corrected for its size", "program": "VASP 6.6.1, with our DFT code for the band gap and the permittivities, our DFT code for the step to the valence-band top, and pydefect 0.10.1 for the correction", "known_error": "Seven anion vacancies' levels were 0.5 eV from measured ones on average. Any check of this hybrid's levels against measurement, here or in the notes, used r²SCAN's step from the supercell's highest filled level to the valence-band top. None was repeated with the hybrid's own step, which is used here. That step is calculated in our DFT code, and is taken to be the same in VASP."}, "notes": ["Charges from +3 to −3 were calculated, in a supercell of 48 atoms whose images lie 10.0 Å apart. There, at one mean-value k-point, away from Γ, VASP relaxed 20 defect structures with PBEsol, and then, with r²SCAN+rVV10, the best at each charge that the defect held. A relaxation stops, often at its first step in the second functional, once it is predicted to gain under 4 meV more in the first or 8 meV in the second, and that gain is counted. One that runs out of steps may have up to 50 meV left. The size correction (after Kumagai and Oba) uses a static permittivity of 14.3.", "Only the nearest neighbours are listed, so longer bonds may be left out."], "caution": "Some of these results are doubtful; see the notes after them.", "structure": {"cell": {"a": 5.757}, "sites": [["In", "1a", 0, 0, 0], ["Ga", "3c", 0, 0.5, 0.5], ["As", "4e", 0.2596, 0.2596, 0.2596]], "relaxed_in": "r²SCAN+rVV10", "starting_structure": "an ordered model of a disordered alloy, made by putting other elements into a structure from the Materials Project or the Crystallography Open Database and relaxing it with the learned potential PET-OMat"}, "values": {"host_band_gap_eV": 1.0, "stable_charges": [1, 0, -1], "transition_levels": [{"charges": "+1/0", "above_valence_band_eV": 0.73, "below_conduction_band_eV": 0.26}, {"charges": "0/-1", "above_valence_band_eV": 0.79, "below_conduction_band_eV": 0.21}]}, "ground_state": {"method": "r²SCAN+rVV10", "program": "our DFT code", "energy_above_hull_meV_per_atom": 20, "magnetic_order": "none"}, "notes_on_the_results": {"notes": ["VASP then ran HSE06 on seven of the defect's structures and on the perfect cell, with the atoms held. Those are the states that were stable in r²SCAN or might become so, and the hybrid hasn't tested any other charge. The valence-band top is the perfect cell's highest level, moved by HSE06's own step from its k-point to the true top, and the gap of 1.0 eV is HSE06's by our DFT code. The step from the perfect cell's highest filled level to the valence-band top is 0.69 eV, by two HSE06 runs in our DFT code on r²SCAN+rVV10's structures: the perfect supercell at its one k-point, and the crystal's own cell on a k-mesh. Having only one k-point shifts that level, usually downwards through the exact exchange, and counting the step from it cancels that error.", "As the Fermi level rises through the gap, the defect's charge goes from +1 to 0, then −1. (+1/0) lies 0.73 eV above the valence-band top and 0.26 eV below the conduction-band bottom. (0/−1) lies 0.79 eV above the valence-band top and 0.21 eV below the conduction-band bottom.", "Counting from the valence-band top, the study from r²SCAN+rVV10's energies, in the same gap, has (+1/0) at 0.54 eV; (0/−1) at 0.71 eV; (−1/−2) at 0.96 eV.", "At a charge of +1, its 3 nearest Ga (at first 2.46 Å away) move by up to 0.5 Å outwards and 0.2 Å inwards, and its nearest In (at first 2.59 Å away) moves about 0.7 Å inwards. At a charge of 0, with one unpaired electron and 44% of the atoms' spin on two Ga, one In atom nearby moves 1.0 Å towards the site, and then has 3 As at 2.73 to 2.85 Å and 2 Ga at 2.98 to 3.04 Å. At a charge of −1, its 3 nearest Ga (at first 2.46 Å away) move by 0.2 to 0.4 Å inwards, and its nearest In (at first 2.59 Å away) moves about 0.75 Å inwards.", "The charge 0 is stable by only 0.03 eV, which is within this method's error, so it may not be stable at all.", "The remaining notes are on the crystal's structure and ground state.", "At its size, the gap in r²SCAN+rVV10 is typically 20 to 40% too narrow, by our tests, and can be under half the real one."]}, "run_times": {"this_property": ["Our DFT code, r²SCAN single point, 2 runs (8 atoms): 5 s (54 k-points) and 7 s (256 k-points) on 4 vCPUs (AMD EPYC).", "Our DFT code, r²SCAN single point with band energies, 3 runs (8 atoms): from 5 s (128 k-points, bands at 2 k-points) to 11 s (128 k-points, bands at 48 k-points) on 4 vCPUs (AMD EPYC), summing to 21 s.", "Our DFT code, HSE06 single point with band energies (8 atoms, 5×5×5 k-mesh, bands at 1 k-point): 36 s on 16 vCPUs (AMD EPYC).", "Our DFT code, r²SCAN DFPT Γ-point phonons, permittivity and Born charges with their ground state (8 atoms, 256 k-points, 256-point k-mesh for the density and further k-points of its own for the field's response): 33 s on 16 vCPUs (AMD EPYC).", "pydefect, finite-size charge corrections, 29 runs: 2 to 3 s each on 4 vCPUs, summing to 68 s.", "Our DFT code, HSE06 single point of the perfect supercell for the step to the valence-band top (48 atoms, 1 k-point): 16 s on 16 vCPUs (Intel Xeon).", "Our DFT code, HSE06 single point with band edges for the step to the valence-band top (8 atoms, 125 k-points): 12 s on 16 vCPUs (Intel Xeon).", "Its runs, timed or not, include those on the perfect crystal, and the semilocal search for the defect's structures."]}}